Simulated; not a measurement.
{"formula": "MgMnPdPt", "space_group": "I-4m2", "property": "magnetic ground state among collinear orders", "method": {"name": "r²SCAN", "program": "dft", "known_error": "On metals of V to Ni other than oxides and halides in our tests, it told rightly whether a magnet has a net moment or is an antiferromagnet in 82 of 96, made strong magnets' net moments 14% too large on average, and gave moments to 13 of 22 that have no magnetic order. Its competing phases and elements may have used any of our builds. Put on one zero, their energies agreed within 0.13 meV per atom in nine of ten, but about one magnetic run in fifty ended in another state."}, "notes": ["The moments are spins alone, and a site's is that within a sphere whose radius is about 0.4 of its atom's shortest bond.", "The values with spin–orbit coupling rest on a further run, with no atom moved and the spins started along c. All the others leave it out.", "Plain r²SCAN's moments in the antiferromagnetic metals that we tested were about right where the measured ones are large, but 1 to 2 μB too high where those are about 2 μB or less. Plain r²SCAN also gives moments, small or large, to many metals that have no magnetic order."], "caution": "Some of these results are doubtful; see the notes after them.", "values": {"magnetic_order": "antiferromagnetic", "kind_of_order_is_decided_in_this_method": true, "net_moment_μB_per_formula_unit": 0.0, "site_moments_μB": {"Mn": [4.14, -4.14]}, "with_spin_orbit": {"sizes_of_spin_moments_μB": {"Mn": 4.13}}, "without_it_on_the_same_k_points": {"sizes_of_spin_moments_μB": {"Mn": 4.14}}, "list_of_orders_from_another_structure_or_filling": [{"order": "the ground state's order (spins opposed in 2/3 of the Mn–Mn pairs at 4.42 Å and none at 6.25 Å)", "energy_meV_per_magnetic_atom": -15.9}, {"order": "spins opposed in half of the Mn–Mn pairs at 4.42 Å and all at 6.25 Å", "energy_meV_per_magnetic_atom": -15.6}, {"order": "parallel spins", "energy_meV_per_magnetic_atom": 0}, {"order": "spins opposed in 2/3 of the Mn–Mn pairs at 4.42 Å and 1/3 at 6.25 Å", "energy_meV_per_magnetic_atom": 5.9}]}, "structure": {"cell": {"a": 4.19, "c": 6.917}, "sites": [["Mg", "2a", 0, 0, 0], ["Mn", "2b", 0, 0, 0.5], ["Pd", "2c", 0, 0.5, 0.25], ["Pt", "2d", 0, 0.5, 0.75]], "relaxed_in": "r²SCAN", "starting_structure": "a calculated one from the Open Quantum Materials Database"}, "ground_state": {"method": "r²SCAN", "program": "dft", "energy_above_hull_meV_per_atom": 24}, "notes_on_the_results": {"notes": ["By their coarse meshes of k-points, the list's energies can be several meV off.", "The runs in the list of orders had another structure, spin state or filling of the orbitals than the ground state, so their energies don't measure the coupling of its spins.", "The crystal's relaxation began in space group F-43m with 4 atoms in the primitive cell, and didn't keep that symmetry.", "Spins are parallel out to 4.19 Å, and opposed in all of the Mn–Mn pairs at 4.55 Å and in none at 5.93 Å. The spins form alternating (001) layers, 3.5 Å apart. In the usual cubic axes of the undistorted crystal, they are (100) layers.", "This is the lowest state found from four collinear starts. The list's distances and energies, per Mn, are from rougher runs with fewer k-points, on the structure to which parallel spins first relaxed. With the two compared states relaxed and with the full k-points, this state lies 49 meV per Mn below parallel spins.", "This order ends lower than in the list, after a relaxation that strains the crystal by up to 10.2%.", "Parallel spins gain 27 meV per Mn by a distortion that changes the crystal's symmetry, to which an opposed order led, and the comparison allows for that."]}}